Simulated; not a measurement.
{"formula": "Na2Mo3Te3O16", "space_group": "C2", "property": "spontaneous polarisation and its reversal", "method": {"name": "r²SCAN, with a search for a non-polar structure from which the Berry phase could be followed, at 0 K", "program": "The DFT code, with our own scripts for that search", "known_error": "In our tests on eight crystals a second program repeated the reference's energy within about 4 meV per atom, but those references all had sound paths to their crystals, and lay less than 200 meV per atom above them."}, "notes": ["The reference was relaxed with its symmetry held, and is given with its own axes, origin and order of sites.", "Of six far references that were found, DFT was given only the two that a learned potential, PET-OMat, chose after relaxing each itself. No value here is the potential's.", "References were sought only in the crystal's primitive cell. An antipolar order that needs a larger cell wasn't tried, and could lie far lower, even below the crystal.", "The values leave out spin–orbit coupling.", "The remaining notes are on the crystal's structure and ground state.", "The gap in r²SCAN is typically 20 to 30% too narrow, by our tests."], "caution": "Some of these results are doubtful; see the notes after them.", "values": {"spontaneous_polarisation_μC_per_cm2": null, "switching_barrier_upper_bound_meV_per_atom": null, "polar_well_depth_upper_bound_meV_per_atom": null, "ideal_switching_field_upper_bound_MV_per_cm": null, "reference_energy_above_the_crystal_meV_per_atom": 523, "reference_structure": {"space_group": "C2/m", "cell": {"a": 10.292, "b": 11.223, "c": 7.175, "beta": 133.08}, "sites": [["Na", "2a", 0, 0, 0], ["Na", "2d", 0, 0.5, 0.5], ["Mo", "2b", 0, 0.5, 0], ["Mo", "4e", 0.25, 0.25, 0], ["Te", "2c", 0, 0, 0.5], ["Te", "4f", 0.25, 0.25, 0.5], ["O", "4i", 0.0833, 0, 0.3492], ["O", "4i", 0.4245, 0, 0.6957], ["O", "8j", 0.0087, 0.2607, 0.8079], ["O", "8j", 0.225, 0.1111, 0.7878], ["O", "8j", 0.2283, 0.3413, 0.7559]]}}, "structure": {"cell": {"a": 10.382, "b": 11.29, "c": 7.301, "beta": 127.9}, "sites": [["Na", "2a", 0, 0, 0], ["Na", "2b", 0, 0.3991, 0.5], ["Mo", "2a", 0, 0.4961, 0], ["Mo", "4c", 0.227, 0.6572, 0.4795], ["Te", "2b", 0, 0.9078, 0.5], ["Te", "4c", 0.2194, 0.7454, 1.0005], ["O", "4c", 0.0274, 0.6504, 0.8388], ["O", "4c", 0.0529, 0.4028, 0.8673], ["O", "4c", 0.0629, 0.1595, 0.3244], ["O", "4c", 0.0977, 0.8863, 0.8427], ["O", "4c", 0.1622, 0.794, 0.5693], ["O", "4c", 0.1871, 0.5541, 0.6126], ["O", "4c", 0.2153, 0.5432, 0.2643], ["O", "4c", 0.2416, 0.7848, 0.2656]], "relaxed_in": "r²SCAN", "starting_structure": "a measured one from the Crystallography Open Database"}, "ground_state": {"method": "r²SCAN", "program": "dft", "energy_above_hull_meV_per_atom": 9, "magnetic_order": "none"}, "notes_on_the_results": {"notes": ["No polarisation or barrier is given. The reference is a non-polar structure halfway to the reversed crystal, but it has no gap, or one under 0.15 eV, in r²SCAN (whose gaps are usually too narrow). Each atom is taken straight to a nearby place of its kind in the reversed copy, so routes on which a group turns far, and most on which layers slide, aren't tried.", "The reference lies so high that it says little of how firmly the crystal is polar, and no depth is given for the polar well.", "The search went on to far references, which take a large shear, or a shift of over 1.2 Å for some atom or 0.56 Å as a root mean square. Their paths' values are printed only for comparison, since a real crystal may well not switch by so long a route.", "A far one, in space group F222, lies 238 meV per atom above the crystal. Its unrelaxed path's barrier is 842 meV per atom, and it carries 13.2 μC/cm².", "A far one, in space group F222, lies 472 meV per atom above the crystal. Its unrelaxed path's barrier is 1388 meV per atom, and it carries 148 μC/cm²."]}, "run_times": {"this_property": ["r²SCAN relaxation, 6 runs (24 atoms): from 5 s (3×3×3 k-mesh, 2 steps) to 28 s (3×3×3 k-mesh, 16 steps) on 16 vCPUs (AMD EPYC), summing to 99 s.", "r²SCAN single point, 3 runs (24 atoms): from 8 s (5×5×5 k-mesh) to 25 s (300 k-points) on 16 vCPUs (AMD EPYC), summing to 48 s.", "The learned potential PET-OMat, screening of polarisation-switching paths (24 atoms, 6 paths): 53 s on 4 vCPUs (AMD EPYC).", "r²SCAN single point with band energies, 3 runs (24 atoms, 3×3×3 k-mesh): from 12 s (bands at 26 k-points) to 16 s (bands at 53 k-points) on 16 vCPUs (AMD EPYC), summing to 43 s.", "r²SCAN single point with band energies (24 atoms, 3×3×3 k-mesh, bands at 15 k-points): 50 s on 4 vCPUs (Intel Xeon).", "r²SCAN single point with Berry-phase polarisation, 30 runs (24 atoms, 5×5×5 k-mesh): 13 to 49 s each on 16 vCPUs, summing to 9.4 min.", "Together these used 3.5 vCPU-hours."]}}